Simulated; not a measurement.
{"formula": "Mn2GaCr3O8", "space_group": "R-3m", "property": "electric field gradients and quadrupole couplings", "method": {"name": "r²SCAN+U (U = 1.7 eV on Mn and 1 eV on Cr)", "program": "dft", "known_error": "In our tests on 74 crystals, none a known magnet or with a U, 83 quadrupole couplings lay typically 10% from the measured ones, but small ones can be far off, and in four salts with nearly degenerate d orbitals Fe's Mössbauer splittings were mostly 1.6 to 3 times too large."}, "notes": ["The gradients are for atoms at rest. Vzz is the tensor's principal value of largest size. A coupling is the size of eQVzz/h, for the isotope's tabulated quadrupole moment Q (Stone, IAEA, INDC(NDS)-0833, 2021). A site's number counts its element's sites in the structure's order.", "The gradients are those of the magnetic state, whose order, uneven filling of the orbitals or slight distortion can give a site a gradient or an asymmetry that the structure's symmetry forbids. Where it makes a site's atoms differ, the largest is given. An NQR line leaves out the hyperfine field of that order, which would split it.", "The remaining notes are on the crystal's structure and ground state.", "In our tests on oxides, the gap in r²SCAN with a U missed measured ones by 0.5 eV on average, and was about as often too wide as too narrow.", "r²SCAN+U can choose the wrong magnetic order, or give one to a crystal that really has none."], "caution": "The crystal's structure or ground state is in some doubt; see the notes after the results.", "values": {"sites": {"Mn": {"Vzz_1e21_V_per_m2": 0.25, "asymmetry": 0.0, "isotope": "55Mn", "quadrupole_coupling_size_MHz": 1.97, "highest_NQR_line_MHz": 0.591}, "Ga": {"Vzz_1e21_V_per_m2": -2.68, "asymmetry": 0.0, "Vzz_axis": "along c", "isotope": "69Ga", "quadrupole_coupling_size_MHz": 11.1, "highest_NQR_line_MHz": 5.54}, "Cr": {"Vzz_1e21_V_per_m2": -2.06, "asymmetry": 0.02, "isotope": "53Cr", "quadrupole_coupling_size_MHz": 7.48, "highest_NQR_line_MHz": 3.74}, "O1": {"Vzz_1e21_V_per_m2": -0.28, "asymmetry": 0.0, "isotope": "17O", "quadrupole_coupling_size_MHz": 0.174, "highest_NQR_line_MHz": 0.052}, "O2": {"Vzz_1e21_V_per_m2": 0.67, "asymmetry": 0.6, "isotope": "17O", "quadrupole_coupling_size_MHz": 0.417, "highest_NQR_line_MHz": 0.118}}}, "structure": {"cell": {"a": 5.988, "c": 14.586}, "sites": [["Mn", "6c", 0, 0, 0.3755], ["Ga", "3a", 0, 0, 0], ["Cr", "9d", 0.5, 0, 0.5], ["O", "6c", 0, 0, 0.2358], ["O", "18h", 0.1475, 0.8525, 0.0877]], "relaxed_in": "r²SCAN+U (U = 1.7 eV on Mn and 1 eV on Cr)", "starting_structure": "a guess, made by putting other elements into another crystal's structure, and relaxing or resizing it with learned potentials"}, "ground_state": {"method": "r²SCAN+U", "program": "dft", "energy_above_hull_meV_per_atom": 1, "magnetic_order": "ferrimagnetic"}, "notes_on_the_results": {"notes": ["By Löwdin's projections, Ga's p orbital along the axis of Vzz holds 0.47 electrons, and the two across it 0.45 each on average. These counts move charge from anions to cations, so they compare only between sites with like neighbours, and to about 0.03 electron. In our tests an imbalance of under 0.2 electron followed the gradient poorly.", "The remaining notes are on the crystal's structure and ground state.", "In rougher runs, whose k-points may differ, another magnetic order has nearly the lowest one's energy, and a gap in r²SCAN+U that is about 0.3 eV wider."]}, "run_times": {"this_property": ["r²SCAN+U single point with electric field gradients (14 atoms, 400 k-points, spin-polarised): 19 s on 16 vCPUs (AMD EPYC).", "r²SCAN+U single point (14 atoms, 400 k-points, spin-polarised): 23 s on 16 vCPUs (AMD EPYC).", "Together these used 11 vCPU-minutes."]}}